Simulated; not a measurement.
{"fragment": "cyclo[C(CH2CH3)(SiH)CHCHCHCH]", "formula": "SiC7H10", "face": "CoSi₂(110)", "about": "Part of a network of reactions for the thermal atomic layer deposition of CoSi2 on itself. The slab was cut from the crystal at rev-vdW-DF2's lattice (a = 5.349 Å), and is 7.6 Å thick, with its lowest 60% of atoms held and Co and Si outermost. In rev-vdW-DF2 its surface energy is 16% above that of the lowest face that was tried, (111), at chemical potentials midway between those of the film's equilibria with its two neighbouring solids. In rev-vdW-DF2's tests of this slab with Cl, CO and an adatom, a finer k-mesh than the energies' moved an energy of adsorption by up to 0.03 eV (1.8%), a wider cell (where the site was the same) by 0.02 eV (1.3%), and more held layers by 0.03 eV (1.8%), where the percentages are of those energies' mean size.", "method": "Plane-wave PAW DFT. rev-vdW-DF2 made the structures and vibrations, from starts that learned potentials proposed, and r²SCAN+rVV10, optB88-vdW and RPBE are single points on those structures. optB88-vdW is close kin to rev-vdW-DF2, so their agreement shows little, and RPBE has no dispersion, so it binds large fragments too weakly. A star marks what is adsorbed. Each fragment is alone in its cell on a clean face, where a film that grows is crowded and rough. Energies are electronic, with no zero-point energy unless they say so. The slab is Co30Si60, with its lowest 54 atoms held, in a cell of 1.21 nm² by 27.5 Å, with a dipole correction. Its k-mesh is 2×2 shifted for structures and 3×3 shifted for energies, which are extrapolated from a Gaussian smearing of 0.2 eV. Each energy had a search for lower electronic states. rev-vdW-DF2's also tested for a magnet, and the other methods have spin only where it found one. Free molecules and solids were relaxed in rev-vdW-DF2 too, in cells and meshes of their own, and each method has one cutoff for them and the slab. Atoms count as bonded within 1.22 times the sum of their covalent radii plus 0.1 Å, and hollows of different stacking aren't told apart. Wavenumbers are with the slab held still, so by the reduced mass the stretch of a bond to one of its atoms is too low, by up to about half where that atom is much the lighter.", "search": "The learned potential PET-MAD relaxed 112 starts, which were made by docking it at random sites. It then tried 96 changes to the lowest. Another learned potential relaxed 144 more starts. DFT relaxed 5 of the proposed structures.", "known_errors": ["Against 9 binding energies of H, O and small molecules on Ru, Rh and Ir, derived from measurements, the mean absolute error was 0.33 eV (29% of the mean size) in rev-vdW-DF2, 0.49 (43%) in r²SCAN+rVV10, 0.33 (29%) in optB88-vdW and 0.29 (25%) in RPBE. In rev-vdW-DF2, all of them were too strong. RPBE's error is mostly that of NH₃ and two alkanes, which it binds too weakly or not at all. In rev-vdW-DF2, 7 differences between them of over 0.2 eV (0.61 on average) were 25% off, and 100% had the right sign. So rev-vdW-DF2 missed our pass mark (0.2 eV and 25%, with differences under 50% off and 85% right in sign). Trends between faces are barely tested. No measured case had a halogen, a precursor or a large ligand, or was on Mo or a compound.", "A random 75 early fragments were searched again, about three times as hard and from another seed. In rev-vdW-DF2 that found a state over 0.1 eV lower (3% of a mean formation energy) in 6 of them, by at most 0.8 eV. The larger ones among them had had about 50 to 65 starts on PET-MAD, where later ones have 112."], "first_starts_that_became_something_else_on_PET-MAD": {"[CH3][CH2][C]12[CH][CH][CH][CH]1[SiH]2*": 16, "cyclo[C(CH2CH3)CH(SiH)CHCHCH]*": 10, "[CH3][CH2][C]12[CH][CH][CH]3[CH]1[SiH]32*": 3, "cyclo[C(CH2CH3)(Si)CHCHCHCH]* + H*": 2, "others": 6}, "formation_energy_eV": {"reaction": "7 CH4(g) + SiH4(g) → cyclo[C(CH2CH3)(SiH)CHCHCHCH]* + 11 H2(g)", "rev-vdW-DF2": 5.64, "r²SCAN+rVV10": 6.39, "optB88-vdW": 5.6, "RPBE": 8.08, "range": "2.48 eV, 39% of their mean size (0.79 eV without RPBE)", "signs": "agree"}, "in_rev-vdW-DF2": {"bonded": "Si to 1 Co and 1 Si; C to 1 Si (×2)", "bonds_to_the_slab_Å": {"Si9–Co(s)": [2.2], "Si9–Si(s)": [2.41], "C11–Si(s)": [1.97], "C13–Si(s)": [1.94]}, "own_bonds_Å": {"C1–C5": 1.53, "C5–C8": 1.55, "C8–Si9": 1.93, "Si9–H10": 1.5, "C8–C11": 1.56, "C11–C13": 1.55, "C13–C15": 1.5, "C8–C17": 1.5, "C15–C17": 1.35}, "bader_charge_e": -0.86, "bader_charges_e": {"C1": 0.02, "C5": 0.05, "C8": -0.58, "Si9": 1.5, "C11": -0.58, "C13": -0.57, "C15": -0.06, "C17": -0.06}, "work_function_eV": {"clean": 5.09, "with_it": 4.48}, "d_band_centre_of_the_bonded_atoms_when_clean_eV": -1.17, "largest_move_of_a_slab_atom_Å": 0.35, "poses_and_their_eV_above_it_on_the_structures_mesh": [["Si to 1 Co and 1 Si; C to 1 Si (×2)", 0.0], ["Si to 1 Co and 1 Si; C to 1 Si (×2); C to 1 Co (×2)", 0.04], ["Si to 1 Co and 1 Si; C to 1 Si (×2); C to 1 Co (×2)", 0.08], ["Si to 1 Co and 1 Si; C to 1 Si (×2)", 0.09], ["Si to 1 Co and 1 Si; C to 1 Si (×2)", 0.17]], "structure_Å": "C1 0.00 0.00 3.88; H2 -0.86 0.51 3.42; H3 0.26 -0.85 3.23; H4 -0.34 -0.41 4.84; C5 1.18 0.95 4.08; H6 0.88 1.78 4.74; H7 2.00 0.42 4.60; C8 1.77 1.54 2.78; Si9 0.34 2.47 1.87; H10 -0.49 3.19 2.90; C11 2.45 0.46 1.87; H12 2.33 -0.53 2.32; C13 3.95 0.84 1.79; H14 4.61 0.05 2.18; C15 4.06 2.12 2.56; H16 5.01 2.64 2.70; C17 2.88 2.51 3.07; H18 2.72 3.41 3.66; Co(s) -0.22 1.64 -0.09; Si(s) 0.50 4.02 0.03; Si(s) 1.69 0.27 0.07; Si(s) 4.50 1.18 -0.04"}, "run_times": ["a search for a fragment's poses with the learned potential PET-MAD (108 atoms): 1,231 s on 16 vCPUs (AMD EPYC).", "relaxations with a learned potential, and not DFT (108 atoms): 32 s on one shared H100.", "rev-vdW-DF2 relaxation of a slab, 6 runs (90 to 108 atoms): 25 to 367 s each on 16 vCPUs (AMD EPYC, Intel Xeon).", "rev-vdW-DF2 single point on a slab, with a search for lower electronic states, 4 runs (90 to 108 atoms): 54 to 509 s each on 16 vCPUs (AMD EPYC, Intel Xeon).", "r²SCAN+rVV10 single point on a slab, with a search for lower electronic states, 2 runs (90 to 108 atoms): 235 to 262 s each on 16 vCPUs (Intel Xeon).", "optB88-vdW single point on a slab, with a search for lower electronic states, 2 runs (90 to 108 atoms): 86 to 242 s each on 16 vCPUs (AMD EPYC, Intel Xeon).", "RPBE single point on a slab, with a search for lower electronic states, 2 runs (90 to 108 atoms): 65 to 84 s each on 16 vCPUs (AMD EPYC, Intel Xeon).", "rev-vdW-DF2 force constants of an adsorbate by finite differences in the DFT code, 3 runs (108 atoms): 520 to 2,008 s each on 16 vCPUs (AMD EPYC, Intel Xeon)."]}